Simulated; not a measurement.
{"formula": "ThCl4", "space_group": "I4_1/amd", "property": "Bader charges", "method": {"name": "r²SCAN+rVV10, with Bader's analysis of the density", "program": "our DFT code", "known_error": "In our tests on over 100 crystals, our DFT code's and VASP's mean charges of an element differed by 0.01 e in the median, and by about 0.3 e at most, in perchlorates, where our DFT code's match a calculation with all the electrons."}, "notes": ["A Bader charge is not an oxidation state: in a salt it's usually smaller, and in an alloy it also counts how the atoms share the space.", "Our own script averages the atoms' charges, and gives any maximum of the density on a bond between two like atoms of a non-metal or metalloid to those atoms.", "The values leave out spin–orbit coupling.", "The remaining notes are on the crystal's structure and ground state.", "A real form can lie above another if it is made at high pressure or temperature. DFT can also misrank two forms, as r²SCAN puts rutile above anatase, and hcp Co above bcc.", "The gap of a halide in r²SCAN+rVV10 is typically 25 to 35% too narrow, by our tests.", "With spin–orbit coupling a gap in r²SCAN+rVV10 is usually too narrow, so it needn't be nearer the real one than the gap without."], "values": {"mean_charges_e": {"Th": 2.64, "Cl": -0.66}, "mean_basin_volumes_Å3": {"Th": 19.1, "Cl": 29.0}}, "structure": {"origin_choice": 2, "cell": {"a": 8.508, "c": 7.46}, "sites": [["Th", "4a", 0, 0.75, 0.125], ["Cl", "16h", 0, 0.0629, 0.2024]], "relaxed_in": "r²SCAN+rVV10", "starting_structure": "a measured one from the Crystallography Open Database"}, "ground_state": {"method": "r²SCAN+rVV10", "program": "our DFT code", "energy_above_hull_meV_per_atom": 14, "magnetic_order": "none"}, "notes_on_the_results": {"notes": ["The remaining notes are on the crystal's structure and ground state.", "The crystal lies 14 meV per atom above another structure of this formula, one from the Materials Project in space group I4_1/a."]}, "run_times": {"this_property": ["Our DFT code, r²SCAN+rVV10 single point with Bader charges (10 atoms, 144 k-points): 16 s on 4 vCPUs (AMD EPYC)."]}}